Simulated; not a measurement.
{"formula": "NiRuIn2", "space_group": "P4/mmm", "property": "orbital make-up of the electronic states", "method": {"name": "r²SCAN, with Löwdin's projections of the states", "program": "our DFT code", "known_error": "In our tests on 61 crystals, our DFT code and VASP agreed within 0.05 eV on a centre and 1 point on a share nine times in ten, but another choice of orbitals often changes a share by 10 to 60% of itself, and typically moves a centre by 0.1 eV, or by 0.3 for an early metal's d and 0.7 for a metal's p."}, "notes": ["Our DFT code projects the states on free atoms' orbitals, made orthogonal by Löwdin's method, and our own script averages over energy, so counts and shares are approximate.", "A shell's centre is the mean energy of the middle 80% of its filled states, over all its element's atoms, and its marks are the means around their 10% and 90% points. Its count includes its share of the bonds, so a formally empty shell has one too.", "Energies are from the Fermi level, and states are counted down to −12 eV, or −17 for In 5s and In 5p. A shell may have gaps between its marks, so its centre is a mean and needn't be a level. Weight in a distant band can pull a mark far out, and the centre too.", "Densities of states are of both spins, and are converged to about 5%, except beside narrow peaks and in dips. Those at the Fermi level are averaged over about 0.1 eV, so beside a steep edge they take in its tail.", "The rest of the states lies in shells that aren't named, such as most elements' outer s, or in no orbital, as between the atoms. Most metals' empty p shells aren't projected on, so their neighbours' counts and shares take in part of that weight.", "These states are calculated without spin–orbit coupling, which would split In 5p."], "values": {"filled_shells": {"Ni 3d": {"electrons_per_atom": 9.0, "centre_eV": -1.79, "lower_mark_eV": -3.0, "upper_mark_eV": -1.1}, "Ru 4d": {"electrons_per_atom": 7.6, "centre_eV": -2.22, "lower_mark_eV": -4.5, "upper_mark_eV": -0.9}, "In 5s": {"electrons_per_atom": 1.0, "centre_eV": -6.9, "lower_mark_eV": -9.5, "upper_mark_eV": -4.2}, "In 5p": {"electrons_per_atom": 2.1, "centre_eV": -4.2, "lower_mark_eV": -8.1, "upper_mark_eV": -1.6}}, "states_at_the_fermi_level_per_eV_per_atom": 0.44, "mean_states_per_eV_per_atom_in_ranges_from_the_fermi_level": {"−1.5 to 0 eV": 1.01, "−0.3 to 0 eV": 0.32, "0 to 0.3 eV": 0.5, "0 to 1.5 eV": 0.47}, "shares_at_the_fermi_level_percent": {"Ru 4d": 41, "Ni 3d": 31, "In 5p": 20, "In 5s": 2, "the rest": 6}, "states_at_the_fermi_level_per_eV_per_atom_of_its_element": {"Ni 3d": 0.55, "Ru 4d": 0.72, "In 5s": 0.015, "In 5p": 0.18}}, "structure": {"cell": {"a": 4.43, "c": 3.231}, "sites": [["Ni", "1a", 0, 0, 0], ["Ru", "1c", 0.5, 0.5, 0], ["In", "2e", 0, 0.5, 0.5]], "relaxed_in": "r²SCAN", "starting_structure": "a calculated one from the Alexandria database"}, "ground_state": {"method": "r²SCAN", "program": "our DFT code", "energy_above_hull_meV_per_atom": 104, "magnetic_order": "none"}, "notes_on_the_results": {"notes": ["Within 1.5 eV of the Fermi level the density of states, per eV and atom and averaged over about 0.1 eV, is highest (2.64) at −1.40 eV. It stays above half of that from −2.12 to −0.98 eV, which reaches beyond those 1.5 eV. Within 1.5 eV of the Fermi level it is lowest (0.25) at −0.30 eV."]}, "run_times": {"this_property": ["Our DFT code, r²SCAN single point with density of states (4 atoms, 704 k-points, 4,500-point k-mesh for the density of states): 42 s on 4 vCPUs (Intel Xeon)."]}}